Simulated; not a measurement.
{"formula": "Y5Ge2Sb", "space_group": "I4/mcm", "property": "orbital make-up of the electronic states", "method": {"name": "r²SCAN, with Löwdin's projections of the states", "program": "our DFT code", "known_error": "In our tests on 61 crystals, our DFT code and VASP agreed within 0.05 eV on a centre and 1 point on a share nine times in ten, but another choice of orbitals often changes a share by 10 to 60% of itself, and typically moves a centre by 0.1 eV, or by 0.3 for an early metal's d and 0.7 for a metal's p."}, "notes": ["Our DFT code projects the states on free atoms' orbitals, made orthogonal by Löwdin's method, and our own script averages over energy, so counts and shares are approximate.", "A shell's centre is the mean energy of the middle 80% of its filled states, over all its element's atoms, and its marks are the means around their 10% and 90% points. Its count includes its share of the bonds, so a formally empty shell has one too.", "Energies are from the Fermi level, and states are counted down to −17 eV. A shell may have gaps between its marks, so its centre is a mean and needn't be a level. Weight in a distant band can pull a mark far out, and the centre too.", "Densities of states are of both spins, and are converged to about 5%, except beside narrow peaks and in dips. Those at the Fermi level are averaged over about 0.1 eV, so beside a steep edge they take in its tail.", "The rest of the states lies in shells that aren't named, such as most elements' outer s, or in no orbital, as between the atoms. Most metals' empty p shells aren't projected on, so their neighbours' counts and shares take in part of that weight.", "The d shell of Y is wide enough to take in part of the neighbours' states, so its weight in the filled states and at the Fermi level can be too high.", "These states are calculated without spin–orbit coupling, which would split Sb 5p.", "The remaining notes are on the crystal's structure and ground state.", "r²SCAN can give a metal moments that are too large, or that the real one lacks, and can choose the wrong order."], "structure": {"cell": {"a": 7.865, "c": 13.567}, "sites": [["Y", "4c", 0, 0, 0], ["Y", "16l", 0.1562, 0.6562, 0.1413], ["Ge", "8h", 0.3506, 0.8506, 0], ["Sb", "4a", 0, 0, 0.25]], "relaxed_in": "r²SCAN", "starting_structure": "a calculated one from the Alexandria database"}, "values": {"filled_shells": {"Y 4d": {"electrons_per_atom": 2.0, "centre_eV": -1.86, "lower_mark_eV": null, "upper_mark_eV": -0.2}, "Ge 4s": {"electrons_per_atom": 1.4, "centre_eV": -8.47, "lower_mark_eV": -9.1, "upper_mark_eV": -6.8}, "Ge 4p": {"electrons_per_atom": 3.2, "centre_eV": -2.25, "lower_mark_eV": -3.8, "upper_mark_eV": -1.0}, "Sb 5s": {"electrons_per_atom": 1.5, "centre_eV": -9.93, "lower_mark_eV": -10.1, "upper_mark_eV": -8.9}, "Sb 5p": {"electrons_per_atom": 3.8, "centre_eV": -3.19, "lower_mark_eV": -4.2, "upper_mark_eV": -1.9}}, "states_at_the_fermi_level_per_eV_per_atom": 0.66, "mean_states_per_eV_per_atom_in_ranges_from_the_fermi_level": {"−1.5 to 0 eV": 0.5, "−0.3 to 0 eV": 0.79, "0 to 0.3 eV": 0.68, "0 to 1.5 eV": 0.73}, "shares_at_the_fermi_level_percent": {"Y 4d": 83, "Ge 4p": 7, "Sb 5p": 1, "the rest": 8}, "states_at_the_fermi_level_per_eV_per_atom_of_its_element": {"Y 4d": 0.87, "Ge 4s": 0.01, "Ge 4p": 0.19, "Sb 5s": 0.007, "Sb 5p": 0.061}}, "ground_state": {"method": "r²SCAN", "program": "our DFT code", "energy_above_hull_meV_per_atom": 45, "magnetic_order": "ferromagnetic"}, "notes_on_the_results": {"notes": ["Part of Y 4d lies far down, among the s bands, which pull its lower mark down to −6.2 eV, so that isn't given as a value.", "Within 1.5 eV of the Fermi level the density of states, per eV and atom and averaged over about 0.1 eV, is highest (0.99) at +0.50 eV. It stays above half of that from −0.58 to +1.23 eV. Within 1.5 eV of the Fermi level it is lowest (0.13) at −1.45 eV."]}, "run_times": {"this_property": ["Our DFT code, r²SCAN single point with density of states (16 atoms, 6×6×6 k-mesh, 10×10×10 k-mesh for the density of states, spin-polarised): 75 s on 16 vCPUs (AMD EPYC)."]}}